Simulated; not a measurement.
{"formula": "Ba8SrAu5", "space_group": "C2/m", "property": "relaxed structure and formation energy", "method": {"name": "r²SCAN", "program": "dft", "known_error": "On alloys and other crystals with few anions or none in our tests, it missed measured formation enthalpies by 0.05 eV per atom and volumes by 1.5% on average. Its competing phases and elements may have used any of our builds. Put on one zero, their energies agreed within 0.13 meV per atom in nine of ten, but about one magnetic run in fifty ended in another state."}, "notes": ["A learned potential took the relaxation's first steps, and DFT finished it. No distortion of lower symmetry was looked for, except any that an order of spins or orbitals brings, so the crystal may be unstable against one.", "The values with spin–orbit coupling rest on a further run, with no atom moved and the spins started along c. All the others leave it out.", "The hull is built from a list of measured and predicted phases of these elements, in the same method. Most of those were relaxed by a learned potential and then loosely by DFT, which in a few left the potential's cell as it was.", "In our tests the cohesive energies of 22 transition metals missed by 0.4 eV per atom on average, and a compound carries its elements' errors in proportion.", "The states at the Fermi level are averaged over about 0.1 eV.", "A label such as Ba1 counts that element's sites, in the structure's order.", "The formation energy is relative to bcc Ba, fcc Sr (ferromagnetic in r²SCAN, unlike the real metal; the moments lower that metal by about 8 meV per Sr atom) and fcc Au.", "Our list of phases has no other structure of this formula, so none was compared."], "caution": "Some of these results are doubtful; see the notes after them.", "structure": {"cell": {"a": 24.367, "b": 4.724, "c": 11.792, "beta": 103.62}, "sites": [["Ba", "4i", 0.0737, 0, 0.6595], ["Ba", "4i", 0.2611, 0, 0.3392], ["Ba", "4i", 0.3294, 0, 0.0079], ["Ba", "4i", 0.4084, 0, 0.6625], ["Sr", "2a", 0, 0, 0], ["Au", "2d", 0, 0.5, 0.5], ["Au", "4i", 0.1649, 0, 0.4942], ["Au", "4i", 0.2037, 0, 0.8287]], "relaxed_in": "r²SCAN", "before_relaxation": {"source": "a calculated one from the Alexandria database", "space_group": "C2/m", "cell": {"a": 24.539, "b": 4.764, "c": 11.792, "beta": 103.3}, "sites": [["Ba", "4i", 0.0736, 0, 0.6591], ["Ba", "4i", 0.263, 0, 0.3404], ["Ba", "4i", 0.3299, 0, 0.0043], ["Ba", "4i", 0.4093, 0, 0.6674], ["Sr", "2a", 0, 0, 0], ["Au", "2d", 0, 0.5, 0.5], ["Au", "4i", 0.164, 0, 0.4891], ["Au", "4i", 0.2028, 0, 0.831]]}}, "values": {"formation_energy_eV_per_atom": -0.567, "energy_above_hull_meV_per_atom": 34, "cohesive_energy_eV_per_atom": 3.08, "band_gap_eV": 0.0, "states_at_fermi_level_per_eV_per_atom": 0.68, "unenhanced_sommerfeld_coefficient_mJ_per_K2_per_mol_of_atoms": 1.61, "density_g_per_cm3": 5.47, "volume_Å3_per_atom": 47.11, "magnetic_order": "ferromagnetic", "kind_of_order_is_decided_in_this_method": false, "net_moment_μB_per_formula_unit": 0.26, "formation_energy_with_spin_orbit_eV_per_atom": -0.561, "band_gap_with_spin_orbit_eV": 0.0, "states_at_fermi_level_with_spin_orbit_per_eV_per_atom": 0.71, "dimensions_of_bonding": 3, "is_polar": false, "nearest_neighbours_Å": {"Ba–Au": 3.26, "Ba–Sr": 4.71}, "neighbours": {"Ba1": "4 Au (3 at 3.28 and 1 at 3.32 Å), 11 Ba at 4.55 to 4.72 Å and 1 Sr at 4.77 Å", "Ba2": "5 Au (1 at 3.29 and 4 at 3.32 Å)", "Ba3": "3 Au (2 at 3.27 and 1 at 3.29 Å), 10 Ba at 4.50 to 4.90 Å and 2 Sr at 4.80 Å", "Ba4": "3 Au (2 at 3.26 and 1 at 3.27 Å), 9 Ba at 4.58 to 4.75 Å and 2 Sr at 4.71 Å", "Sr": "10 Ba (4 at 4.71, 2 at 4.77 and 4 at 4.80 Å) and 2 Sr at 4.72 Å [cuboctahedron]", "Au1, Au2 and Au3": "6 Ba at 3.26 to 3.32 Å [octahedron, angles 87 to 93°]"}, "shortest_distances_of_other_pairs_Å": {"Au–Au": 3.83}, "lowest_mixture_of_other_formulas": [{"formula": "Ba5SrAu3", "space_group": "P2/m", "share_of_atoms": 0.643, "formation_energy_eV_per_atom": -0.569, "structure_is_from": "Alexandria"}, {"formula": "Ba3Au2", "space_group": "R-3", "share_of_atoms": 0.357, "formation_energy_eV_per_atom": -0.657, "structure_is_from": "the Materials Project"}], "energy_above_that_mixture_meV_per_atom": 34}, "notes_on_the_results": {"notes": ["The magnetic order is undecided, since no order with opposed spins was tried. DFT often gives a metal weak moments that the real one lacks, so this one's may not be real."]}, "run_times": {"relaxation_and_ground_state": ["The learned potential PET-MAD, first guess at the structure, which DFT may not use (14 atoms): 14 s on 4 vCPUs (AMD EPYC).", "r²SCAN single point (14 atoms, 15 k-points, spin-polarised): 2.2 min on 4 vCPUs (Intel Xeon).", "r²SCAN single point, 4 runs (14 atoms, 60 k-points, light settings): from 10 s to 58 s (spin-polarised) on 16 vCPUs (Intel Xeon), summing to 2.3 min.", "r²SCAN relaxation, 2 runs (14 atoms, spin-polarised): 2.9 min (150 k-points, 2 steps) and 3.5 min (80 k-points, 5 steps) on 16 vCPUs (Intel Xeon).", "r²SCAN single point with band energies (14 atoms, 150 k-points, bands at 130 k-points, spin-polarised): 4.1 min on 16 vCPUs (Intel Xeon).", "r²SCAN single point with density of states, 2 runs (14 atoms, 36 k-points, 288-point k-mesh for the density of states, spin-polarised): 79 s to 1.7 min each on 16 vCPUs (Intel Xeon).", "r²SCAN+SOC single point with density of states (14 atoms, 36 k-points, 288-point k-mesh for the density of states): 11 min on 16 vCPUs (Intel Xeon).", "Together these used 7.3 vCPU-hours."]}}